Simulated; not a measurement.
{"formula": "LaBr2F", "space_group": "P6_3/mmc", "property": "refractive index and optical absorption", "method": {"name": "r²SCAN+rVV10 by independent particles, moved to HSE06's gap, without excitons, local fields, phonons or spin–orbit coupling", "program": "dft", "known_error": "In our tests on 54 crystals with direct gaps over 1.2 eV, it missed the refractive index measured below the gap by 3% on average, while Abbe numbers were about a quarter too high, and absorption near the edge was often only half the measured."}, "notes": ["Local fields would lower the index and the absorption most for light polarised perpendicular to its layers. In our tests on four layered semiconductors, that index less the one within the layers was 0.2 to 0.6 too high, so a large birefringence may be half the real one, and a small one many times too small or of the wrong sign. r²SCAN+rVV10 misplaces the f levels of La, so the transitions from or to them are unreliable.", "The onsets rest on HSE06's gap, which is too narrow in such halides, and leave out excitons, which lower a real edge and so take back part of that error. In our tests on five, that gap lay from 1.5 eV under the measured edge of absorption to 0.3 above it.", "The remaining notes are on the crystal's structure and ground state.", "The gap of a halide in r²SCAN+rVV10 is typically 25 to 35% too narrow, by our tests."], "caution": "Some of these results are doubtful; see the notes after them.", "structure": {"cell": {"a": 4.202, "c": 13.969}, "sites": [["La", "2b", 0, 0, 0.25], ["Br", "4f", "1/3", "2/3", 0.6094], ["F", "2c", "1/3", "2/3", 0.25]], "relaxed_in": "r²SCAN+rVV10", "starting_structure": "a calculated one, made by putting other elements into a structure from the Materials Project or the Crystallography Open Database and relaxing it with the learned potential PET-OMat"}, "values": {"refractive_index_at_long_wavelengths": 1.88, "electronic_permittivity": 3.54, "refractive_index_at_589_nm": 1.92, "birefringence_at_long_wavelengths": 0.006, "birefringence_at_589_nm": 0.004, "abbe_number": 31, "onset_of_direct_absorption_at_1_per_μm_eV": 4.98, "onset_above_band_gap_eV": 0.05, "onset_of_direct_absorption_at_10_per_μm_eV": 5.28, "direct_absorption_at_589_nm_per_μm": 0, "efficiency_of_an_ideal_solar_cell_0.5_μm_thick_by_direct_absorption_percent": 0.0}, "ground_state": {"method": "r²SCAN+rVV10", "program": "dft", "energy_above_hull_meV_per_atom": 3, "magnetic_order": "none"}, "notes_on_the_results": {"notes": ["Every transition is moved up by 0.84 eV, which makes the least direct gap 4.94 eV, as in HSE06. That is also its band gap.", "The transition across r²SCAN+rVV10's least direct gap, at Γ, is forbidden or nearly so: its Kane energy 2|p|²/m is under 0.01 eV. The first transition at that point whose mean Kane energy is 1 eV or more lies 0.43 eV higher.", "Some polarisation reaches 1 per μm at 4.96 eV, and at 5.20 eV all of them do, a spread of 0.24 eV. By axis, it is first reached at 5.20 eV across c and 4.96 eV along c.", "Up to 12 eV, the mean ε₂, smoothed by 0.1 eV, has peaks of 2.4 at 5.6 eV, 8.1 at 7.9 eV and 4.1 at 10.8 eV.", "Spin–orbit coupling, which is left out, narrows the least direct gap by 0.12 eV, and may move the onsets by as much."]}, "run_times": {"this_property": ["HSE06 single point with band energies (8 atoms, 50 k-points, bands at 4 k-points): 10 s on 16 vCPUs (Intel Xeon).", "r²SCAN+rVV10 single point with independent-particle optics (8 atoms, 98 k-points, 95 bands, k·p interpolation between the k-points): 49 s on 4 vCPUs (Intel Xeon).", "r²SCAN+rVV10 single point with independent-particle optics (8 atoms, 98 k-points, 1 k-point for the optics, 44 empty bands): 18 s on 4 vCPUs (Intel Xeon).", "Together these used 7.1 vCPU-minutes."]}}